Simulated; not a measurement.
{"formula": "Hf2CrIn", "space_group": "P4/mmm", "property": "electric field gradients and quadrupole couplings", "method": {"name": "r²SCAN", "program": "dft", "known_error": "In our tests on 74 crystals, none a known magnet or with a U, 83 quadrupole couplings lay typically 10% from the measured ones, but small ones can be far off, and in four salts with nearly degenerate d orbitals Fe's Mössbauer splittings were mostly 1.6 to 3 times too large."}, "notes": ["The gradients are for atoms at rest. Vzz is the tensor's principal value of largest size. A coupling is the size of eQVzz/h, for the isotope's tabulated quadrupole moment Q (Stone, IAEA, INDC(NDS)-0833, 2021).", "Spin–orbit coupling is left out, which can move the gradients at and beside Hf and In. In our tests it moved some heavy elements' by next to nothing, and Bi's in Bi₂Se₃ by over half.", "The gradients are those of the magnetic state, whose order, uneven filling of the orbitals or slight distortion can give a site a gradient or an asymmetry that the structure's symmetry forbids. Where it makes a site's atoms differ, the largest is given. An NQR line leaves out the hyperfine field of that order, which would split it.", "The remaining notes are on the crystal's structure and ground state.", "r²SCAN puts the magnetic metals Cr, Fe and Co too low in energy beside many of their compounds, so one that has been made can seem unstable, most of all where that element is among its competing phases.", "r²SCAN can give a metal moments that are too large, or that the real one lacks, and can choose the wrong order."], "caution": "Some of these results are doubtful; see the notes after them.", "values": {"sites": {"Hf": {"Vzz_1e21_V_per_m2": 6.46, "asymmetry": 0.0, "isotope": "177Hf", "quadrupole_coupling_size_MHz": 526, "highest_NQR_line_MHz": 113}, "Cr": {"Vzz_1e21_V_per_m2": 5.41, "asymmetry": 0.0, "isotope": "53Cr", "quadrupole_coupling_size_MHz": 19.6, "highest_NQR_line_MHz": 9.81}, "In": {"Vzz_1e21_V_per_m2": -2.13, "asymmetry": 0.0, "Vzz_axis": "along c", "isotope": "115In", "quadrupole_coupling_size_MHz": 39.7, "highest_NQR_line_MHz": 6.61}}}, "structure": {"cell": {"a": 3.327, "c": 6.877}, "sites": [["Hf", "2g", 0, 0, 0.2163], ["Cr", "1c", 0.5, 0.5, 0], ["In", "1d", 0.5, 0.5, 0.5]], "relaxed_in": "r²SCAN", "starting_structure": "a calculated one from the Alexandria database"}, "ground_state": {"method": "r²SCAN", "program": "dft", "energy_above_hull_meV_per_atom": 104, "magnetic_order": "antiferromagnetic"}, "notes_on_the_results": {"notes": ["By Löwdin's projections, In's p orbital along the axis of Vzz holds 0.89 electrons, and the two across it 0.82 each on average. These counts move charge from anions to cations, so they compare only between sites with like neighbours, and to about 0.03 electron. In our tests an imbalance of under 0.2 electron followed the gradient poorly.", "At Hf and Cr, a coarser mesh of k-points may change the gradient by up to a quarter, or by 0.04 × 10²¹ V/m² where it is small."]}, "run_times": {"this_property": ["r²SCAN single point with electric field gradients, 2 runs (8 atoms, spin-polarised): 23 s (1,176 k-points) and 47 s (2,592 k-points) on 16 vCPUs (AMD EPYC).", "r²SCAN single point (8 atoms, 576 k-points, spin-polarised): 1.8 min on 4 vCPUs (Intel Xeon).", "Together these used 26 vCPU-minutes."]}}